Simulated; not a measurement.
{"formula": "CaSi(BO3)2", "space_group": "R-3", "property": "electronic permittivity and Born charges", "method": {"name": "HSE06 perturbation theory, with the ions held, on the structure from r²SCAN", "program": "dft", "known_error": "In our tests of HSE06 on 19 crystals without moments, the electronic permittivity was typically 2% from the measured one, and at worst 35% too low."}, "notes": ["The indices and the reflectance, at normal incidence, hold well below the gap and above the vibrations, and the polarisability is by Clausius and Mossotti's relation. A single permittivity is a mean over directions, and the single index and the reflectance follow from the mean electronic permittivity. The principal indices are listed lowest first, and the birefringence is their spread.", "Tensors have x along a and y in the plane of a and b, and a Born tensor is that of the atom at its site's listed position, with a row for each direction of the field.", "The structure's stability wasn't tested in HSE06.", "The remaining notes are on the crystal's structure and ground state.", "The gap in r²SCAN is typically 20 to 30% too narrow, by our tests."], "values": {"electronic_permittivity": 2.89, "refractive_index": 1.7, "principal_refractive_indices": [1.64, 1.732, 1.732], "birefringence": 0.092, "reflectance_below_the_gap": 0.067, "electronic_polarisability_Å3_per_formula_unit": 8.71, "electronic_permittivity_tensor": [[3.0, 0, 0], [0, 3.0, 0], [0, 0, 2.69]], "born_charges_e": [{"site": "Ca", "mean": 2.51, "tensor": [[2.38, 0.06, 0], [-0.06, 2.38, 0], [0, 0, 2.78]]}, {"site": "Si", "mean": 4.0, "tensor": [[4.27, -0.32, 0], [0.32, 4.27, 0], [0, 0, 3.46]]}, {"site": "B", "mean": 2.2, "tensor": [[2.82, 0.1, 0], [-0.1, 2.82, 0], [0, 0, 0.97]]}, {"site": "O", "mean": -1.82, "tensor": [[-2.11, -0.48, -0.3], [-0.5, -1.99, 0.08], [-0.27, 0.05, -1.36]]}]}, "structure": {"cell": {"a": 4.616, "c": 15.314}, "sites": [["Ca", "3a", 0, 0, 0], ["Si", "3b", 0, 0, 0.5], ["B", "6c", 0, 0, 0.2307], ["O", "18f", 0.0102, 0.4048, 0.9016]], "relaxed_in": "r²SCAN", "starting_structure": "a calculated one from the Open Quantum Materials Database"}, "ground_state": {"method": "r²SCAN", "program": "dft", "energy_above_hull_meV_per_atom": 68, "magnetic_order": "none"}, "run_times": {"this_property": ["HSE06 single point (10 atoms, 25 k-points): 3 s on 16 vCPUs (AMD EPYC).", "HSE06 DFPT permittivity and Born charges with their ground state (10 atoms, 25 k-points, further k-points of its own for the field's response): 19 s on 16 vCPUs (Intel Xeon).", "Together these used 5.9 vCPU-minutes."]}}